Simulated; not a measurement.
{"formula": "In2PoS2", "space_group": "I4_1md", "property": "refractive index and optical absorption", "method": {"name": "r²SCAN with spin–orbit coupling, by independent particles, with the shift that would give HSE06's gap without the coupling, and without excitons, local fields or phonons", "program": "dft", "known_error": "In our tests it missed 15 measured gaps of compounds of Tl, Pb or Bi by 0.4 eV on average, mostly too low, and eight refractive indices were 4% too high."}, "notes": ["Each transition is smeared by 0.1 eV, which limits how well an onset is placed.", "The remaining notes are on the crystal's structure and ground state.", "Nearly all the compounds of Po from which the hull is built are copies of like elements' compounds, so a missing competing phase is likelier than usual.", "Without spin–orbit coupling, the gap in r²SCAN+rVV10 of a compound of Pb, Bi or Po can be far wider than the real one, as it is in PbTe and Bi₂Te₃.", "With spin–orbit coupling a gap in r²SCAN+rVV10 is usually too narrow, so it needn't be nearer the real one than the gap without."], "caution": "Some of these results are doubtful; see the notes after them.", "values": {"refractive_index_at_long_wavelengths": 2.58, "electronic_permittivity": 6.65, "refractive_index_at_589_nm": 2.94, "refractive_index_at_589_nm_by_polarisation": {"across c": 2.92, "along c": 3.0}, "birefringence_at_long_wavelengths": 0.057, "birefringence_at_589_nm": 0.081, "abbe_number": null, "onset_of_direct_absorption_at_1_per_μm_eV": 1.8, "onset_above_band_gap_eV": 0.06, "onset_of_direct_absorption_at_10_per_μm_eV": 2.61, "direct_absorption_at_589_nm_per_μm": 3.2, "efficiency_of_an_ideal_solar_cell_0.5_μm_thick_by_direct_absorption_percent": 25.0}, "structure": {"cell": {"a": 7.611, "c": 10.77}, "sites": [["In", "8b", 0, 0.2272, 0], ["Po", "4a", 0, 0, 0.5728], ["S", "8b", 0, 0.2576, 0.2288]], "relaxed_in": "r²SCAN+rVV10", "starting_structure": "a guess, made by putting other elements into another crystal's structure, with its cell estimated from like compounds, by learned potentials and a fit to DFT's volumes"}, "ground_state": {"method": "r²SCAN+rVV10", "program": "dft", "energy_above_hull_meV_per_atom": 24, "magnetic_order": "none"}, "notes_on_the_results": {"notes": ["Every transition is moved up by 0.38 eV, which without the coupling would make the least direct gap 2.08 eV, as in HSE06. The coupling narrows r²SCAN's least direct gap by 0.31 eV, to 1.38 eV, which the shift makes 1.77 eV. It narrows r²SCAN's band gap by 0.34 eV, and the same change turns the 2.08 eV in HSE06 into 1.74 eV.", "Some polarisation reaches 1 per μm at 1.77 eV, and at 2.03 eV all of them do, a spread of 0.26 eV. By axis, it is first reached at 1.77 eV across c and 2.03 eV along c.", "Up to 9 eV, the mean ε₂, smoothed by 0.1 eV, has peaks of 7.8 at 4.6 eV and 8.5 at 5.7 eV.", "Light of 589 nm lies above the direct gap, so the index there is the real part of a complex one, which we haven't tested and which can change fast with the wavelength. The mean index rises by 0.2939 from 656 to 486 nm, for an Abbe number of 6.6, which doesn't count, since the crystal absorbs at or near those wavelengths.", "Sunlight (AM1.5G) offers 21.4 mA/cm² above the band gap of 1.74 eV, of which a film 500 nm thick on a mirror, with no reflection at its front, absorbs 18.9. With only the radiative loss of a perfect absorber with that gap, a film's efficiency would be 25.0%.", "Without the coupling, by the same functional and shift, absorption would reach 1 per μm at 2.13 eV, which is 0.05 eV above its band gap of 2.08 eV; the spread between polarisations would be 0.53 eV; at 589 nm the absorption would be 0.75 per μm and the index 2.89; a film's efficiency would be 19.0%."]}, "run_times": {"this_property": ["r²SCAN single point, 2 runs (10 atoms): 5 s (3×3×3 k-mesh) and 21 s (5×5×5 k-mesh) on 4 vCPUs.", "r²SCAN single point with band energies, 2 runs (10 atoms, 3×3×3 k-mesh): 12 s (bands at 3 k-points) and 34 s (bands at 42 k-points) on 4 vCPUs (Intel Xeon).", "HSE06 single point with band energies (10 atoms, 3×3×3 k-mesh, bands at 4 k-points): 21 s on 16 vCPUs (AMD EPYC).", "r²SCAN+SOC single point with band energies (10 atoms, 3×3×3 k-mesh, with a search for the band edges over many further k-points): 2.3 min on 16 vCPUs (Intel Xeon).", "r²SCAN+SOC single point with independent-particle optics (10 atoms, 75 k-points, 4,800-point k-mesh for the optics, 110 empty bands): 18 min on 32 vCPUs (AMD EPYC).", "r²SCAN single point with independent-particle optics (10 atoms, 75 k-points, 4,800-point k-mesh for the optics, 55 empty bands): 4.0 min on 16 vCPUs (AMD EPYC).", "r²SCAN single point with independent-particle optics (10 atoms, 75 k-points, 55 empty bands, k·p interpolation between the k-points): 5.0 min on 4 vCPUs (Intel Xeon).", "Together these used 12 vCPU-hours."]}}